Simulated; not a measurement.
{"formula": "RbAl(SeO4)2", "space_group": "P-3m1", "property": "electric field gradients and quadrupole couplings", "method": {"name": "r²SCAN", "program": "dft", "known_error": "In our tests on 74 crystals, 83 quadrupole couplings of various elements lay typically 10% from the measured ones, and within 25% four times in five, though small ones can be far off."}, "notes": ["The gradients are for atoms at rest. Vzz is the tensor's principal value of largest size. A coupling is the size of eQVzz/h, for the isotope's tabulated quadrupole moment Q (Stone, IAEA, INDC(NDS)-0833, 2021). A site's number counts its element's sites in the structure's order.", "The remaining notes are on the crystal's structure and ground state.", "The gap in r²SCAN is typically 20 to 30% too narrow, by our tests."], "caution": "The crystal's structure or ground state is in some doubt; see the notes after the results.", "values": {"sites": {"Rb": {"Vzz_1e21_V_per_m2": 1.35, "asymmetry": 0.0, "isotope": "87Rb", "quadrupole_coupling_size_MHz": 4.37, "highest_NQR_line_MHz": 2.18}, "Al": {"Vzz_1e21_V_per_m2": 0.28, "asymmetry": 0.0, "Vzz_axis": "along c", "isotope": "27Al", "quadrupole_coupling_size_MHz": 0.987, "highest_NQR_line_MHz": 0.296}, "Se": {"Vzz_1e21_V_per_m2": -9.16, "asymmetry": 0.0}, "O1": {"Vzz_1e21_V_per_m2": 18.8, "asymmetry": 0.0, "isotope": "17O", "quadrupole_coupling_size_MHz": 11.6, "highest_NQR_line_MHz": 3.48}, "O2": {"Vzz_1e21_V_per_m2": 17.8, "asymmetry": 0.05, "isotope": "17O", "quadrupole_coupling_size_MHz": 11.0, "highest_NQR_line_MHz": 3.31}}}, "structure": {"cell": {"a": 5.254, "c": 7.998}, "sites": [["Rb", "1a", 0, 0, 0], ["Al", "1b", 0, 0, 0.5], ["Se", "2d", "1/3", "2/3", 0.2901], ["O", "2d", "1/3", "2/3", 0.0888], ["O", "6i", 0.1629, 0.8371, 0.3555]], "relaxed_in": "r²SCAN", "starting_structure": "a calculated one from the Materials Cloud three-dimensional crystals database, as copied in the data set Massive Atomic Diversity"}, "ground_state": {"method": "r²SCAN", "program": "dft", "energy_above_hull_meV_per_atom": 62, "magnetic_order": "none"}, "notes_on_the_results": {"notes": ["By Löwdin's projections, Al's p orbital along the axis of Vzz holds 0.43 electrons, and the two across it 0.41 each on average. These counts move charge from anions to cations, so they compare only between sites with like neighbours, and to about 0.03 electron. In our tests an imbalance of under 0.2 electron followed the gradient poorly.", "The remaining notes are on the crystal's structure and ground state.", "The crystal lies 62 meV per atom above another structure of this formula, one from Alexandria in space group P-3."]}, "run_times": {"this_property": ["r²SCAN single point with electric field gradients (12 atoms, 240 k-points): 9 s on 4 vCPUs (AMD EPYC).", "r²SCAN single point (12 atoms, 240 k-points): 11 s on 4 vCPUs (AMD EPYC).", "Together these used 80 vCPU-seconds."]}}